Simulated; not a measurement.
{"material": "A free film of non-polar orthorhombic (Pbcn) ZrO2 with (110) faces, 4 layers of cations thick, at its crystal's own lattice, bare", "series": ["A free film of ZrO2, about 1.5 nm thick, at its crystal's own lattice, bare. What changes is the phase and its face.", "A free film of a compound in the phase non-polar orthorhombic (Pbcn) with (110) faces, 4 layers of cations thick, at its crystal's own lattice, bare. What changes is the compound.", "A free film of non-polar orthorhombic (Pbcn) ZrO2 with (110) faces, at its crystal's own lattice, bare. What changes is the thickness.", "A free film of non-polar orthorhombic (Pbcn) ZrO2 with (110) faces, 4 layers of cations thick, at its crystal's own lattice, with both faces ended alike. What changes is the ending."], "method": "Plane-wave PAW DFT in VASP 6.6.1, with static nuclei and a 600 eV cutoff, on a neutral periodic film of Zr16O32 with 14 Å of vacuum and a dipole correction. It was cut from the crystal's r²SCAN+rVV10 structure (indexed on a cell of 5.029, 5.615 and 5.183 Å at 90.0°, 90.0° and 90.0°), with a face of 5.183 × 7.538 Å at 90.0°. Energies are on a 2×1 k-mesh that is shifted off Γ. Levels are on a 2×2 one with Γ, which can miss a band's edge, and so are HSE06's energies, as differences from r²SCAN+rVV10's. One-shot HSE06 is HSE06's energy and levels on r²SCAN+rVV10's orbitals, without self-consistency. There is no vibrational energy, substrate or electrode. The learned potential PET-MAD, with an electrostatic term of ours, relaxed 198 arrangements of a face on 1 cut between the layers of cations, with the inside held, and then 23 whole films. It also relaxed 3 starts made from the forms that like films take at another thickness or strain, in a smaller cell or in a like compound. With steps from PET-MAD, r²SCAN+rVV10 relaxed 3 structures, and this is the lowest that keeps the phase. The others ended +0.01 and -0.33 eV from it. No larger cell was searched, and no other phase unless this film or a like one fell into it. Every atom was free, with no symmetry. The other functionals' values are single points on that structure and on its crystal's. By our own marks, a film keeps its phase if at most a twentieth of its middle layers' bonds break, as few are new, and as vectors they lie within 0.35 Å of the crystal's on average. A bond that moves by over 1.2 Å counts as broken.", "known_errors": ["r²SCAN+rVV10's bare surface energies, as means over Wulff shapes, against 17 measured on oxides, nearly all by calorimetry on powders: 28% off on average (our mark is 25%), and 7 are too large in size; the changes between them are 79% off (mark 50%), and 37 of 49 go the right way. This missed our marks. The measurements disagree too: monoclinic ZrO2 has 3.45 J/m² by its heat of solution (Radha et al., 2009), and 1.93 by that of adsorbing water (Drazin and Castro, 2015).", "r²SCAN+rVV10's shifts of the outer atoms, against 18 from diffraction on TiO2, Al2O3, MgO and ZnO: 64% off on average (our mark is 40%), and 12 are too large in size; 16 of 18 have the right sign. This missed our marks.", "The crystals' ionisation energies in HSE06, one-shot or self-consistent, against 9 from photoemission on oxides and GaN: 7% off on average (our mark is 10%), and 3 are too large in size; the changes between them are 71% off (mark 50%), and 24 of 27 go the right way. This missed our marks.", "A search with twice the effort, from another seed, found a lower form, by over 0.02 J/m², in 0 of 40 bare films that keep their phase. The largest gain was 0.00 J/m², or 0% of their mean surface energy.", "The records give the forms so found, but a film with no such start may have missed as much.", "In PBEsol, Quantum ESPRESSO's energies for each area differ from VASP's by 1.1% on average, in 82 of our bare films.", "On average over the 319 of our bare ZrO2 films that had both, one-shot HSE06 differs from self-consistent HSE06 by 0.2% in the energy for each area, +0.05 eV (+0.6%) in the ionisation energy and +0.12 eV (+2.4%) in the gap."], "doubts": ["Some of these results are doubtful; see the notes after them."], "thickness_at_the_crystal's_density_nm": 1.5, "r²SCAN+rVV10_phase": "Of the 60 bonds that its middle has as cut, it has broken 0, and it has made 0 new. As vectors they lie 0.26 Å from the crystal's. The coordination there is 6.1. So it keeps its phase. It is only metastable, as another film that was found lies 0.33 eV a cell (21 meV per cation) lower in r²SCAN+rVV10, at the same lattice. Of the 60 bonds that that one's middle has as cut, it has broken 0, and it has made 8 new. As vectors they lie 0.43 Å from the crystal's. The coordination there is 6.6. So it has left its phase, as it was cut. Of the compound's crystals that we calculated, each turned and strained to fit, the nearest to its middle is polar orthorhombic (Pca2₁), with the atoms a root-mean-square 0.11 Å off, and the next is non-polar orthorhombic (Pbcn), at 0.34 Å.", "energies": {"about": "The film's energy over that of its crystal, for the area of its two faces, so it's their mean.", "surface_energy_J_per_m2": {"r²SCAN+rVV10": 1.659, "r²SCAN": 1.484, "PBEsol": 1.325, "LDA": 1.459, "one-shot HSE06": 1.439, "HSE06": 1.431, "spread_as_percent_of_the_main_value": 20}, "the_compound's_usual_phase": "monoclinic (P2₁/c)", "the_film's_energy_over_that_phase's_crystal_meV_per_cation": {"r²SCAN+rVV10": 648.0, "r²SCAN": 578.2, "PBEsol": 563.5, "LDA": 642.8, "one-shot HSE06": 547.1, "HSE06": 548.2}, "its_own_crystal's_part_of_that_meV_per_cation": {"r²SCAN+rVV10": 142.5, "r²SCAN": 125.9, "PBEsol": 159.5, "LDA": 198.1, "one-shot HSE06": 108.6, "HSE06": 112.1}}, "r²SCAN+rVV10_stress": {"about": "The film's stress beyond its crystal's, as the mean of its two faces. It's positive where a face would shrink, and x is along the cell's first axis.", "surface_stress_N_per_m": {"xx": 0.73, "yy": 3.39, "xy": 3.87}}, "levels_eV": {"the_top's_vacuum_over_the_bottom's": {"r²SCAN+rVV10": 0.0, "r²SCAN": 0.0, "PBEsol": 0.0, "LDA": 0.0, "HSE06": 0.0}, "about_the_edges": "Against the vacuum beside each face. The film's own edges are its last filled and first empty levels, wherever in the film they lie. The crystal's edges are those of the bulk, placed by the mean potential at the middle layers' cations, so they leave out surface states and confinement.", "the_film's_own_edges": {"r²SCAN+rVV10": {"top": {"ionisation_energy": 6.2, "electron_affinity": 1.98}, "bottom": {"ionisation_energy": 6.2, "electron_affinity": 1.98}, "gap": 4.22}, "one-shot HSE06": {"top": {"ionisation_energy": 6.95, "electron_affinity": 1.54}, "bottom": {"ionisation_energy": 6.95, "electron_affinity": 1.54}, "gap": 5.41}, "HSE06": {"top": {"ionisation_energy": 6.89, "electron_affinity": 1.59}, "bottom": {"ionisation_energy": 6.88, "electron_affinity": 1.59}, "gap": 5.3}}, "the_crystal's_edges": {"r²SCAN+rVV10": {"top": {"ionisation_energy": 6.6, "electron_affinity": 1.52}, "bottom": {"ionisation_energy": 6.6, "electron_affinity": 1.52}, "gap": 5.08}, "one-shot HSE06": {"top": {"ionisation_energy": 7.36, "electron_affinity": 1.02}, "bottom": {"ionisation_energy": 7.36, "electron_affinity": 1.02}, "gap": 6.34}, "HSE06": {"top": {"ionisation_energy": 7.29, "electron_affinity": 1.05}, "bottom": {"ionisation_energy": 7.29, "electron_affinity": 1.05}, "gap": 6.24}}}, "r²SCAN+rVV10_structure": {"about": "Coordinations are Hoppe's effective ones, with their weighted bond lengths. An anion's charge is Bader's, with its hydrogens'. A face's anions are those down to 1.2 Å under its outer layer of cations.", "space_group_within_0.05_A": "P-1", "its_cut_leaves_two_like_faces": true, "the_crystal": {"coordination": 5.7, "bond_A": 2.096, "bader_charge_e": 2.69, "anions": ["8 O on 3 cations at 2.11 Å, -1.34 e"]}, "layers_of_cations_from_the_top": {"coordination": [5.4, 6.1, 6.1, 5.4], "bond_A": [2.094, 2.126, 2.126, 2.094], "bader_charge_e": [2.63, 2.68, 2.68, 2.63]}, "spacings_between_them_A": [3.645, 3.631, 3.645], "their_changes_from_the_crystal's_percent": [-2.7, -3.1, -2.7], "each_face's_anions_and_any_foreign_ones_inside": {"top": ["1 O on 2 cations at 2.00 Å, -1.25 e", "6 O on 3 cations at 2.13 Å, -1.32 e", "1 O on 4 cations at 2.18 Å, -1.37 e"], "bottom": ["1 O on 2 cations at 2.00 Å, -1.25 e", "6 O on 3 cations at 2.13 Å, -1.32 e", "1 O on 4 cations at 2.18 Å, -1.37 e"]}, "cell_A": [[5.183, 0.0, 0.0], [0.0, 7.538, 0.0], [0.0, 0.0, 27.4]], "fractional_positions": {"O": "0.6441 0.1115 0.7446; 0.1007 0.7135 0.7379; 0.1617 0.2488 0.7252; 0.5704 0.7437 0.7204; 0.6662 0.4437 0.6887; 0.0465 0.9584 0.6703; 0.1433 0.5263 0.6584; 0.5288 0.0223 0.6567; 0.6084 0.6649 0.6098; 0.9745 0.2209 0.6085; 0.0801 0.7754 0.5912; 0.4663 0.2797 0.5834; 0.5616 0.9706 0.5515; 0.9849 0.4854 0.5387; 0.0468 0.0384 0.5278; 0.4749 0.5780 0.5215; 0.5258 0.2072 0.4784; 0.9538 0.7465 0.4721; 0.0159 0.2997 0.4613; 0.4389 0.8145 0.4484; 0.5348 0.5053 0.4165; 0.9205 0.0097 0.4088; 0.0267 0.5645 0.3915; 0.3923 0.1202 0.3902; 0.4719 0.7635 0.3432; 0.8583 0.2585 0.3416; 0.9544 0.8268 0.3297; 0.3354 0.3416 0.3112; 0.4311 0.0418 0.2795; 0.8396 0.5364 0.2748; 0.9010 0.0715 0.2621; 0.3570 0.6740 0.2554", "Zr": "0.3479 0.9668 0.7221; 0.3230 0.5054 0.7216; 0.8266 0.2004 0.6845; 0.8455 0.7130 0.6689; 0.2575 0.0294 0.5991; 0.2868 0.5139 0.5875; 0.7767 0.7558 0.5409; 0.7794 0.2389 0.5374; 0.2217 0.5462 0.4625; 0.2241 0.0295 0.4591; 0.7140 0.2709 0.4124; 0.7435 0.7558 0.4009; 0.1560 0.0718 0.3310; 0.1747 0.5848 0.3155; 0.6787 0.2796 0.2784; 0.6534 0.8184 0.2779"}}, "notes_on_the_results": {"doubts": ["ZrO2's free Pbcn crystal isn't quite a minimum in r²SCAN+rVV10. ", "No barrier towards the lower film was calculated, so this one may only rest on a shoulder on the way there."]}, "run_times": ["a crystal's r²SCAN+rVV10 relaxation in VASP, with steps from PET-MAD, 10 runs (12 to 24 atoms): 274 to 1,537 s each on 16 vCPUs (AMD EPYC, Intel Xeon).", "a search of the faces with the learned potential PET-MAD, 2 runs (48 atoms): 299 to 514 s each on 16 vCPUs (AMD EPYC).", "a film's r²SCAN+rVV10 relaxation in VASP, with steps from PET-MAD, 3 runs (48 atoms): 686 to 1,349 s each on 16 vCPUs (AMD EPYC, Intel Xeon).", "relaxations with the learned potential PET-MAD (48 atoms): 60 s on 8 vCPUs (AMD EPYC).", "a film's single points in VASP, in r²SCAN+rVV10, r²SCAN, PBEsol and the LDA, with Bader's charges by critic2 (48 atoms): 467 s on 16 vCPUs (Intel Xeon).", "a film's one-shot HSE06 single point in VASP, after one in r²SCAN+rVV10 (48 atoms): 1,733 s on 16 vCPUs (Intel Xeon).", "a film's HSE06 single point in VASP, after one in r²SCAN+rVV10 (48 atoms): 4,235 s on 32 vCPUs (AMD EPYC).", "a crystal's single points in VASP, in r²SCAN+rVV10, r²SCAN, PBEsol and the LDA, with Bader's charges by critic2 (12 atoms): 157 s on 8 vCPUs (Intel Xeon).", "a crystal's one-shot HSE06 single point in VASP, after one in r²SCAN+rVV10, 3 runs (12 atoms): 168 to 199 s each on 8 vCPUs (AMD EPYC, Intel Xeon).", "a crystal's HSE06 single point in VASP, after one in r²SCAN+rVV10, 3 runs (12 atoms): 838 to 1,324 s each on 32 vCPUs (AMD EPYC).", "a crystal's single points in VASP, in r²SCAN+rVV10, r²SCAN, PBEsol and the LDA, with Bader's charges by critic2, 2 runs (12 atoms): 179 to 256 s each on 16 vCPUs (AMD EPYC).", "a crystal's r²SCAN+rVV10 relaxation in VASP, with steps from PET-MAD, 2 runs (12 atoms): 330 to 446 s each on 8 vCPUs (Intel Xeon)."]}